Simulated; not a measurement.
{"formula": "MgAg4Zn8", "space_group": "Pmm2", "property": "optical response and colour of a metal", "method": {"name": "r²SCAN", "program": "dft", "known_error": "In our tests on 21 metals, its reflectance near 633 nm missed the measured one by 4 percentage points in the median, but by 19 to 28 in copper, TiN and AuAl₂, and in an earlier test by 38 in VN."}, "notes": ["The spectrum is that of independent particles, without local fields or spin–orbit coupling. The free electrons' damping isn't calculated, but taken as 0.1 eV. The transitions between bands are smeared by 0.1 eV, and their lifetimes, which would smooth peaks and dips, are left out.", "A reflectance is a flat surface's at normal incidence, and the colour is that of its mirror reflection in daylight. They and ε are means over polarisations. The film is free-standing and has that mean ε, and the sunlight is AM1.5G. The sphere is far smaller than the wavelength, and a value for a range is a mean over photon energy. The dip is the lowest clear local minimum from 390 to 750 nm, and its place is only rough.", "r²SCAN puts the filled d bands of Ag too high, so any transitions from them begin too low, in a true metal by some tenths of an eV.", "The lowest plasmon is taken as the first energy at which ε₁ rises through zero with an ε₂ under 2, or under 5 if that zero is sharp. The strongest peak of energy loss can lie far higher. Over 8 eV ε₁ often grazes zero, so the plasmon can be many eV wide, and another zero could have counted. Its energy hasn't been tested against measurement."], "values": {"unscreened_plasma_energy_of_free_electrons_eV": 6.97, "least_unscreened_plasma_energy_over_polarisations_eV": 5.87, "polarisation_of_plasmon_and_onset": "along b", "lowest_plasmon_eV": 10.05, "interband_onset_eV": null, "reflectance_percent": {"450 nm": 68, "550 nm": 62, "633 nm": 72, "650 nm": 74}, "permittivity_at_633_nm": {"ε1": -14, "ε2": 14}, "dip_in_reflectance": {"wavelength_nm": 540, "reflectance_percent": 62}, "interband_ε2": {"0.5 eV": 119, "0.75 eV": 66, "1 eV": 40, "1.25 eV": 20, "1.5 eV": 15, "2 eV": 13, "3 eV": 12, "5 eV": 2.6}, "plasmonic_quality_−ε1/ε2_at_633_nm": 1.0, "colour_CIELAB": {"L*": 84, "a*": 6, "b*": -3, "C*": 6}, "sunlight_absorbed_by_an_opaque_piece_percent": 21, "daylight_through_a_10_nm_film_percent": 25, "width_of_hyperbolic_range_eV": 0.0, "absorption_of_a_small_sphere_in_water_um2_per_um3": {"400 to 700 nm": 14, "700 to 1350 nm": 2.1}, "mean_interband_ε2_from_800_to_2500_nm": 46}, "structure": {"cell": {"a": 2.845, "b": 4.307, "c": 17.131}, "sites": [["Mg", "1a", 0, 0, 0], ["Ag", "1a", 0, 0, 0.2757], ["Ag", "1b", 0, 0.5, 0.466], ["Ag", "1c", 0.5, 0, 0.7038], ["Ag", "1d", 0.5, 0.5, 0.9035], ["Zn", "1a", 0, 0, 0.5638], ["Zn", "1a", 0, 0, 0.8419], ["Zn", "1b", 0, 0.5, 0.1708], ["Zn", "1b", 0, 0.5, 0.7535], ["Zn", "1c", 0.5, 0, 0.1377], ["Zn", "1c", 0.5, 0, 0.418], ["Zn", "1d", 0.5, 0.5, 0.3234], ["Zn", "1d", 0.5, 0.5, 0.6063]], "relaxed_in": "r²SCAN", "starting_structure": "a calculated one from the Alexandria database"}, "ground_state": {"method": "r²SCAN", "program": "dft", "energy_above_hull_meV_per_atom": 76, "magnetic_order": "none"}, "notes_on_the_results": {"notes": ["The free electrons' plasma energy is 6.97 eV (7.1 along a, 7.9 along b and 5.9 along c). The plasmon is given for light polarised along b, where the crystal conducts best. With the transitions between bands, the lowest plasmon lies at 10.05 eV, where that polarisation's ε₁ rises through zero and ε₂, with the free electrons' part, is 1.4.", "Up to 8 eV, the mean ε₂ of the transitions between bands has a local peak of 18 at 2.4 eV. For light polarised along b, the ε₂ of the transitions between bands is already over 1 at 0.3 eV, the lowest energy that is looked at, so no onset is given. A clear window, in which it stays under 1 just above the plasmon, is looked for only where the plasmon lies under 5 eV.", "At 633 nm, depending on the polarisation, it reflects 70% along a, 69% along b and 77% along c, a contrast of 8 points.", "The absorption of a small sphere of it in water has no strong, clear peak between 0.5 and 5 eV, but rises to 204 μm² per μm³ by 5 eV. The sphere's plasmon needs ε₁ near −3.5 and a small ε₂."]}, "run_times": {"this_property": ["r²SCAN single point with independent-particle optics (13 atoms, 288 k-points, 144-point k-mesh for the optics, 157 bands, k·p interpolation between the k-points): 2.6 min on 4 vCPUs (Intel Xeon)."]}}